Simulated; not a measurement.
{"formula": "HfSe3", "space_group": "P2_1/m", "property": "point defect", "of": {"defect": "Sb on Se's site", "site": ["Se", "2e", 0.6117, 0.25, 0.8307]}, "method": {"name": "r²SCAN+rVV10 supercell at one k-point, searched from several starting structures in PBEsol, corrected for its size, and set against HSE06's band edges", "program": "VASP 6.6.1, with our DFT code for the band edges and the permittivity, and pydefect 0.10.1 for the correction", "known_error": "Twenty-four acceptors' levels were 0.26 eV from measured ones on average, and mostly too deep; formation energies were 0.5 eV off for Schottky and Frenkel pairs, nearly all in halides, and a like calculation of neutral oxygen vacancies was 0.8 eV off."}, "notes": ["Charges from +3 to −1 were calculated, in a supercell of 48 atoms whose images lie 10.3 Å apart. There, at one mean-value k-point, away from Γ, VASP relaxed 17 defect structures with PBEsol, and then, with r²SCAN+rVV10, the best at each charge that the defect held. A relaxation stops, often at its first step in the second functional, once it is predicted to gain under 4 meV more in the first or 8 meV in the second, and that gain is counted. One that runs out of steps may have up to 50 meV left. The size correction (after Kumagai and Oba) uses a static permittivity of 6.7 to 16.5 by axis. Of three sites it is on the one that is lowest at a charge of −1, by 0.10 and 1.12 eV in PBEsol. Its other charges were started only there, and on another site its levels may differ.", "The remaining notes are on the crystal's structure and ground state.", "With spin–orbit coupling a gap in r²SCAN+rVV10 is usually too narrow, so it needn't be nearer the real one than the gap without."], "caution": "Some of these results are doubtful; see the notes after them.", "structure": {"cell": {"a": 5.404, "b": 3.726, "c": 9.464, "beta": 97.66}, "sites": [["Hf", "2e", 0.214, 0.25, 0.3435], ["Se", "2e", 0.047, 0.25, 0.8259], ["Se", "2e", 0.6117, 0.25, 0.8307], ["Se", "2e", 0.7372, 0.25, 0.4469]], "relaxed_in": "r²SCAN+rVV10", "starting_structure": "a calculated one from the Materials Project"}, "values": {"host_band_gap_eV": 0.94, "stable_charges": [2, 1, 0, -1], "transition_levels": [{"charges": "+2/+1", "above_valence_band_eV": 0.13, "below_conduction_band_eV": 0.82}, {"charges": "+1/0", "above_valence_band_eV": 0.33, "below_conduction_band_eV": 0.61}, {"charges": "0/-1", "above_valence_band_eV": 0.75, "below_conduction_band_eV": 0.19}], "formation_energy_with_fermi_level_at_valence_band_top_eV": {"+3": 1.71, "+2": 1.69, "+1": 1.82, "0": 2.15, "-1": 2.9}, "formation_energy_with_fermi_level_in_mid_gap_eV": 2.15, "growth_for_these_energies": {"favours_the_defect": "most", "chemical_potentials_from_elements_at_0_K_eV": {"Sb": -0.64, "Se": -0.06}, "in_equilibrium_with": ["solid HfSe₂ from the Materials Project", "solid Sb₂Se₃ from the Materials Project"]}, "unpaired_electrons": {"+2": 1, "+1": 0, "0": 1, "-1": 0}, "capture_of_a_carrier": {"charge_before": -1, "captures": "hole", "zero_phonon_line_eV": 0.75, "relaxation_energy_eV": 0.2, "mean_phonon_energy_meV": 16, "huang_rhys_factor": 12.0, "classical_barrier_to_nonradiative_capture_eV": 0.39, "emission_peak_if_radiative_eV": 0.56, "emission_width_at_300_K_eV": 0.24}}, "ground_state": {"method": "r²SCAN+rVV10", "program": "our DFT code", "energy_above_hull_meV_per_atom": 0, "magnetic_order": "none"}, "notes_on_the_results": {"notes": ["Aligned by the mean electrostatic potential, HSE06's valence-band top lies 0.20 eV below r²SCAN+rVV10's, and its conduction-band bottom 0.22 eV above r²SCAN+rVV10's, whose gap is 0.52 eV with the supercell's settings. These values leave out spin–orbit coupling, which narrows the ground state's gap by 0.11 eV. Unless it is said below, a deep level stays put while those edges move, so its depth changes by that edge's shift.", "At a charge of −1, it has 2 Se at 2.67 to 2.89 Å and 2 Hf at 2.91 to 2.94 Å, where Se had 2 Se at 2.36 to 3.05 Å and 2 Hf at 2.74 Å, and lies 0.3 Å off the site. At a charge of 0, with one unpaired electron and 38% of the atoms' spin on one Sb, it has 2 Se at 2.65 to 2.93 Å and 2 Hf at 3.11 Å, where Se had 2 Se at 2.36 to 3.05 Å and 2 Hf at 2.74 Å, and lies 0.5 Å off the site. At a charge of +1, it has 3 Se at 2.62 to 2.96 Å and 1 Hf at 3.20 Å, where Se had 2 Se at 2.36 to 3.05 Å and 2 Hf at 2.74 Å, and lies 0.6 Å off the site, and one Se atom has moved 0.7 Å towards the defect's site. At a charge of +2, with one unpaired electron and 39% of the atoms' spin on one Sb, it has 4 Se at 2.60 to 3.14 Å, where Se had 2 Se at 2.36 to 3.05 Å and 2 Hf at 2.74 Å, and lies 1.0 Å off the site.", "At a charge of −1 the defect can capture a hole from the valence-band top, which frees 0.75 eV. The atoms then move, by 3.0 amu^½ Å in mass-weighted distance, and give 0.20 eV to phonons, so the emission peaks at 0.56 eV. Of that relaxation, 0.04 eV is the correction for the cell's size, mostly for the ions' polarisation beyond it. The motion and its forces are only those within the cell. By the forces that set off that motion, the phonons' mean energy is 16 meV, and so the Huang–Rhys factor is 12. That makes the band 0.13 eV wide at half its height in the cold, and 0.24 eV at 300 K. The two states' parabolas cross 0.39 eV up, which is the classical barrier to capture without light. Any error in HSE06's gap passes into these energies. Stiff modes rule the phonons' mean energy, so the Huang–Rhys factor is a lower bound. In our tests in GaN, this method's emission peaks were 0.15 to 0.9 eV too low.", "That near the valence-band top, and at so high a charge, (+2/+1) may not lie in the gap at all, given the error of the correction for the cell's size.", "At a charge of +3, where it isn't stable, the last carriers may be the band's own, which only so small a cell holds near the defect. The level (+2/+1) lies inside r²SCAN's own valence band, and would leave the gap if it moved with that edge to HSE06's. The level (0/−1) lies inside r²SCAN's own conduction band, and would leave the gap if it moved with that edge to HSE06's. The charge +1 is stable by only 0.10 eV, which is within this method's error, so it may not be stable at all. Only the nearest neighbours are listed, so longer bonds may be left out.", "The remaining notes are on the crystal's structure and ground state.", "At its size, the gap in r²SCAN+rVV10 is typically 20 to 40% too narrow, by our tests, and can be under half the real one."]}, "run_times": {"this_property": ["Our DFT code, r²SCAN single point, 2 runs (8 atoms): 7 s (48 k-points) and 14 s (210 k-points) on 4 vCPUs (AMD EPYC).", "Our DFT code, r²SCAN single point with band energies (8 atoms, 126 k-points, bands at 191 k-points): 7 s on 16 vCPUs (AMD EPYC).", "Our DFT code, r²SCAN single point with band energies, 3 runs (8 atoms): from 10 s (126 k-points, bands at 19 k-points) to 12 s (126 k-points, bands at 24 k-points) on 4 vCPUs (AMD EPYC), summing to 33 s.", "Our DFT code, HSE06 single point with band energies (8 atoms, 80 k-points, bands at 4 k-points): 2.0 min on 16 vCPUs (Intel Xeon).", "Our DFT code, r²SCAN DFPT Γ-point phonons, permittivity and Born charges with their ground state (8 atoms, 126 k-points, 840-point k-mesh for the density and further k-points of its own for the field's response): 11 min on 16 vCPUs (AMD EPYC).", "pydefect, finite-size charge corrections, 19 runs: 2 to 3 s each on 4 vCPUs, summing to 39 s.", "Its runs, timed or not, include those on the perfect crystal, and any on an element, but not those behind its hull of competing phases."]}}